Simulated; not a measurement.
{"property": "migration barrier of a dopant or an impurity", "host": "Si3N4", "host_structure": "β-phase", "guest": "Sn", "defect": "interstitial Sn", "charge": 0, "unpaired_electrons": 0, "choice_of_charge": "A rough first look in r²SCAN tried the charges +4, +2 and 0. This one was taken as the lowest of those over part of the gap. It needn't be the stable one at a given Fermi level.", "definition": "The highest point of the lowest path that was found on which the guest can travel without end in at least one direction, counted from the defect's lowest form (a form is a relaxed local minimum), at a fixed charge and spin. As for diffusion in equilibrium, the path needn't pass through that form, though a guest that starts there has to get out of it first. The guest may take a host atom's site while that atom stays beside it (within 3.3 Å for the lowest form, unless the path has a lower one, and about 4.3 Å on the way, or 0.3 Å more in the larger cell). It leaves out the energy to form the defect, and any trapping at others.", "method": "Plane-wave PAW DFT in our DFT code, on the host's r²SCAN lattice, with the supercell fixed and all atoms free. Forms were relaxed from many starts and joined by climbing-image elastic bands, in r²SCAN at 420 eV, in 126 sites with one mean-value k-point. The search then went on from its low forms and hops in 280 sites with the Γ point. In all it took 117 relaxations and 97 bands in r²SCAN. r²SCAN's barrier is from single points on the deciding structures, at 520 eV with one mean-value k-point. HSE06's adds to each of those the change from r²SCAN to HSE06 in the 126-site cell, where both relaxed the forms and the bands. HSE06 had no search of its own. The barrier has no spin polarisation. Single points at 420 eV, with the searches' k-points, then tested the lowest form and the highest saddle against r²SCAN's triplet and, if that lay under 2.5 eV above, against a start with opposite spins. Warnings about magnetism can come from those. There is no zero-point, thermal, spin–orbit or added dispersion term.", "known_errors": "Against measured barriers of interstitials, r²SCAN missed 13 in covalent semiconductors, mostly silicon, by 0.11 eV on average (at worst 0.75 too low); 5 of H, Li and He in TiO₂, SnO₂ and In₂O₃ by 0.42 eV on average (at worst 1.15 too low); and 10 loosely measured ones, most in nitrides, by 0.43 eV on average (at worst 1.15 too low). HSE06 did about as well. None was of a halogen or in HfO₂, ZrO₂ or Al₂O₃, and a measured barrier can include trapping or be along a harder direction. The search can miss a lower form or path. A second one, with other random starts and twice the effort, moved 3 of 97 barriers by over 0.1 eV. VASP, on the same structures, came within 0.02 eV of 18 r²SCAN barriers of closed-shell defects in hosts with a gap, on average, and 0.11 at worst.", "migration_barrier_eV": {"r2SCAN": 0.1, "HSE06": 0.1}, "r2SCAN_barrier_is_for_travel": "along [0 0 1]", "directions": {"about": "These are r²SCAN's as relaxed, and those by extent count from form A. Directions and planes are in the conventional cell, and stand for their equivalents, which together may span more dimensions than one path does. All but the lowest had a lighter search, and so are upper bounds.", "r2SCAN_barriers_by_extent_of_travel_eV": {"along [0 0 1]": 0.11}}, "path": {"about": "Structures and energies here are r²SCAN's as relaxed, before the final single points, and energies count from form A. A letter stands for all of a form's copies by symmetry, and a hop may be taken either way. Up to five of the lowest forms are listed, with those on the path. Other atoms than those named may lie well off their sites.", "forms": {"A": {"r2SCAN_energy_eV": 0.0, "is": "Sn between the sites. Nearest to the guest are 6 N at 2.61 to 2.63 Å and at least 6 Si at 2.85 to 2.86 Å."}, "B": {"r2SCAN_energy_eV": 3.05, "is": "Sn 0.3 Å from a site of Si, with a displaced Si atom 2.7 Å from it. Nearest to the guest are 4 N at 1.99 to 2.09 Å."}, "C": {"r2SCAN_energy_eV": 3.71, "is": "Sn 0.8 Å from a site of Si, with a displaced Si atom 2.8 Å from it. Nearest to the guest are 2 N at 1.99 to 2.05 Å and 1 N at 2.35 Å."}, "D": {"r2SCAN_energy_eV": 6.07, "is": "Sn between the sites, with a displaced N atom 2.8 Å from it. Nearest to the guest are 2 N at 2.03 Å and 2 Si at 2.42 to 2.43 Å."}, "E": {"r2SCAN_energy_eV": 6.73, "is": "Sn between the sites, with a displaced Si atom 2.9 Å from it. Nearest to the guest are 4 N at 2.01 to 2.15 Å."}}, "hops": [{"hop": 1, "between": ["A", "A"], "largest_moves": "Sn by 1.4 Å", "r2SCAN_energies_along_it_eV": [0.0, 0.09, 0.11, 0.09, 0.0], "is_the_highest": true}], "a_sequence_of_hops_that_repeats": [1], "at_the_highest_saddle": "Nearest to the guest are 3 N at 2.50 Å, 3 Si at 2.82 Å, 6 N at 2.93 Å and at least 6 Si at 3.06 Å."}, "other_spins_with_energies_over_this_lowest_form": [{"unpaired_electrons": 2, "lowest_form_eV": {"r2SCAN_in_the_smaller_cell": 0.36}, "top_of_its_path_eV": {"r2SCAN_in_the_smaller_cell": 0.39}}], "r2SCAN_as_relaxed_by_sites_in_the_supercell_eV": {"126": 0.08, "280": 0.11, "126, for the larger cell's form and saddle": 0.08}, "structures": {"about": "The cells are the host's r²SCAN ones. The atoms are those within 4.5 Å of the guest, in Å from it, as r²SCAN relaxed them. The saddle needn't lie beside the lowest form.", "space_group": "P6_3/m (176)", "conventional_cell_ang": [[7.605, 0.0, 0.0], [-3.803, 6.587, 0.0], [0.0, 0.0, 2.906]], "supercell_ang": [[0.0, 0.0, 14.528], [15.211, 0.0, 0.0], [-7.606, 13.173, 0.0]], "lowest_form": ["Sn 0.00 0.00 0.00", "N 1.09 -2.27 -0.70", "N -1.09 2.27 0.70", "N -2.52 0.19 -0.70", "N 2.52 -0.19 0.70", "N 1.43 2.09 -0.69", "N -1.43 -2.09 0.70", "Si -0.23 2.74 -0.75", "Si 0.23 -2.74 0.76", "Si 2.50 -1.17 -0.75", "Si -2.50 1.17 0.76", "Si -2.27 -1.58 -0.75", "Si 2.27 1.58 0.76", "N -1.41 -2.04 -2.18", "N 2.48 -0.20 -2.18", "N 1.41 2.04 2.19", "N -1.06 2.24 -2.19", "N -2.47 0.20 2.19", "N 1.06 -2.24 2.19", "Si 0.21 -2.68 -2.17", "Si -2.43 1.16 -2.17", "Si 2.22 1.53 -2.17", "Si -0.21 2.68 2.18", "Si 2.43 -1.16 2.18", "Si -2.22 -1.53 2.18", "N 1.01 -2.16 -3.62", "N 1.37 1.96 -3.62", "N -2.38 0.20 -3.62", "N -1.01 2.16 3.62", "N -1.37 -1.96 3.62", "N 2.38 -0.20 3.62", "N 0.00 4.43 -0.73", "N 0.00 -4.43 0.74", "N 3.84 -2.22 -0.73", "N -3.84 2.22 0.74"], "highest_saddle": ["Sn 0.00 0.00 0.00", "N 1.10 -2.25 0.00", "N -2.50 0.17 0.00", "N 1.39 2.08 0.00", "Si 2.56 -1.19 0.00", "Si -2.31 -1.62 0.00", "Si -0.25 2.81 0.00", "N 2.55 -0.21 1.44", "N -1.45 -2.10 -1.44", "N -1.45 -2.10 1.44", "N -1.09 2.31 1.44", "N 2.55 -0.21 -1.44", "N -1.09 2.31 -1.44", "Si -2.43 1.16 1.46", "Si 0.21 -2.68 1.46", "Si 0.21 -2.68 -1.46", "Si -2.43 1.16 -1.46", "Si 2.22 1.52 1.46", "Si 2.22 1.52 -1.46", "N 1.02 -2.17 2.90", "N -2.39 0.20 2.90", "N 1.37 1.97 2.90", "N 1.02 -2.17 -2.90", "N -2.39 0.20 -2.90", "N 1.37 1.97 -2.90", "Si 2.44 -1.15 2.90", "Si -2.22 -1.53 2.90", "Si -0.22 2.69 2.90", "Si -2.22 -1.53 -2.90", "Si 2.44 -1.15 -2.90", "Si -0.22 2.69 -2.90", "N 3.87 -2.25 0.00", "N -3.89 -2.23 0.00", "N 0.01 4.48 0.00"]}, "warnings_in_any_run_including_those_set_aside": {"cutoff_below_recommended": "The cutoff of 420 eV is below the recommended 500 eV.", "neb_end_point": "The last end point is at least 0.952 eV higher than another geometry on the same side of the energy maximum, so the barrier from this end point is underestimated.", "changed_spin": "The magnetic moment of an atom or the cell changed by 0.1 Bohr magnetons between two SCF runs.", "lost_moment": "An atom or the cell lost its initial magnetic moment.", "neb_electronic_states": "The barrier may be based on energies from two different electronic states."}, "run_times": ["a first look at one charge, with several r²SCAN relaxations side by side, in our DFT code (127 atoms): 314 s on 16 vCPUs (AMD EPYC).", "a stretch of the search, which is many r²SCAN relaxations and elastic bands, in our DFT code, 7 runs (127 to 281 atoms): 1,117 to 7,097 s each on 16 vCPUs (AMD EPYC, Intel Xeon).", "r²SCAN single point, in our DFT code, 6 runs (127 atoms): 13 to 44 s each on 16 vCPUs (AMD EPYC, Intel Xeon).", "r²SCAN single point, at the higher cutoff and on the finer mesh, in our DFT code, 2 runs (281 atoms): 60 to 75 s each on 16 vCPUs (AMD EPYC).", "relaxations in r²SCAN and then in HSE06, in our DFT code (127 atoms): 115 s on 16 vCPUs (AMD EPYC).", "elastic bands in r²SCAN and then in HSE06, with their ends' relaxations, in our DFT code (127 atoms): 302 s on 16 vCPUs (AMD EPYC).", "HSE06 single point, in our DFT code (127 atoms): 83 s on 16 vCPUs (AMD EPYC).", "r²SCAN single points that test a closed shell against spin-polarised states, in our DFT code (281 atoms): 266 s on 16 vCPUs (AMD EPYC).", "r²SCAN and HSE06 single points that test a closed shell against spin-polarised states, in our DFT code, 2 runs (127 atoms): 424 to 476 s each on 16 vCPUs (AMD EPYC)."]}